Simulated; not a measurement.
{"formula": "Tl4Y3NpS8", "space_group": "R-3m", "property": "orbital make-up of the electronic states", "method": {"name": "r²SCAN+rVV10, with Löwdin's projections of the states", "program": "our DFT code", "known_error": "In our tests on 61 crystals, our DFT code and VASP agreed within 0.05 eV on a centre and 1 point on a share nine times in ten, but another choice of orbitals often changes a share by 10 to 60% of itself, and typically moves a centre by 0.1 eV, or by 0.3 for an early metal's d and 0.7 for a metal's p."}, "notes": ["Our DFT code projects the states on free atoms' orbitals, made orthogonal by Löwdin's method, and our own script averages over energy, so counts and shares are approximate.", "A shell's centre is the mean energy of the middle 80% of its filled states, over all its element's atoms, and its marks are the means around their 10% and 90% points. Its count includes its share of the bonds, so a formally empty shell has one too.", "Energies are from the valence-band top, and states are counted down to −12 eV, or −17 for Tl 6s, Tl 6p, Y 4d, Np 6d and S 3p. A shell may have gaps between its marks, so its centre is a mean and needn't be a level. Weight in a distant band can pull a mark far out, and the centre too.", "In reality the 5f states of Np are much changed by spin–orbit coupling and by correlation, which are left out, so their figures are only a rough guide.", "The shares of the highest filled and the lowest empty state are means over any states that are degenerate with them. Those within 0.3 eV can differ, since a flatter band nearby can outweigh that state.", "The rest of the states lies in shells that aren't named, such as most elements' outer s, or in no orbital, as between the atoms. Most metals' empty p shells aren't projected on, so their neighbours' counts and shares take in part of that weight.", "The d shells of Y and Np are wide enough to take in part of the neighbours' states, so their weight in the filled states can be too high.", "These states are calculated without spin–orbit coupling, which would split Tl 6p.", "The remaining notes are on the crystal's structure and ground state.", "A partly filled 5f shell has several states in r²SCAN, and a calculation can end in one that is up to 0.1 eV per atom above the lowest, with another gap and another ranking of the magnetic orders.", "The ground state's moments on neptunium are the spins alone, without the orbital moments that spin–orbit coupling brings. The real moments on neptunium, and their order, may be quite different, or they may vanish.", "r²SCAN puts the filled 5f levels of neptunium too high and the empty ones too low, so the real gap may be much wider than r²SCAN's.", "With spin–orbit coupling a gap in r²SCAN+rVV10 is usually too narrow, so it needn't be nearer the real one than the gap without.", "r²SCAN+rVV10 can choose the wrong magnetic order, or give one to a crystal that really has none."], "caution": "The crystal's structure or ground state is in some doubt; see the notes after the results.", "structure": {"cell": {"a": 8.053, "c": 22.311}, "sites": [["Tl", "3a", 0, 0, 0], ["Tl", "9e", 0.5, 0, 0], ["Y", "9d", 0.5, 0, 0.5], ["Np", "3b", 0, 0, 0.5], ["S", "6c", 0, 0, 0.2332], ["S", "18h", 0.164, 0.836, 0.0996]], "relaxed_in": "r²SCAN+rVV10", "starting_structure": "a calculated one from the Alexandria database"}, "values": {"filled_shells": {"Tl 6s": {"electrons_per_atom": 1.9, "centre_eV": -5.04, "lower_mark_eV": -6.7, "upper_mark_eV": -1.8}, "Tl 6p": {"electrons_per_atom": 0.9, "centre_eV": null, "lower_mark_eV": null, "upper_mark_eV": -2.6}, "Y 4d": {"electrons_per_atom": 1.7, "centre_eV": null, "lower_mark_eV": null, "upper_mark_eV": -2.1}, "Np 6d": {"electrons_per_atom": 2.0, "centre_eV": null, "lower_mark_eV": null, "upper_mark_eV": -2.3}, "Np 5f": {"electrons_per_atom": 4.2, "centre_eV": -0.38, "lower_mark_eV": -2.2, "upper_mark_eV": -0.1}, "S 3p": {"electrons_per_atom": 4.7, "centre_eV": -3.07, "lower_mark_eV": -4.7, "upper_mark_eV": -1.9}}, "shares_within_0.3_eV_of_the_valence_band_top_percent": {"Np 5f": 84, "S 3p": 9, "Y 4d": 4, "Tl 6p": 1, "the rest": 1}, "shares_within_0.3_eV_of_the_conduction_band_bottom_percent": {"Tl 6p": 38, "Y 4d": 23, "S 3p": 13, "Np 6d": 7, "Np 5f": 6, "Tl 6s": 1, "the rest": 12}, "shares_of_the_highest_filled_state_percent": {"Np 5f": 78, "S 3p": 18, "Y 4d": 2, "Tl 6p": 1, "the rest": 1}, "shares_of_the_lowest_empty_state_percent": {"Tl 6p": 65, "S 3p": 17, "Np 5f": 4, "the rest": 13}}, "ground_state": {"method": "r²SCAN+rVV10", "program": "our DFT code", "energy_above_hull_meV_per_atom": 4, "magnetic_order": "antiferromagnetic"}, "notes_on_the_results": {"notes": ["Part of Tl 6p lies far down, among the s bands, which pull its lower mark down to −12.9 eV, and can pull its centre too, which comes out at −5.35 eV, so neither is given as a value.", "Part of Y 4d lies far down, among the s bands, which pull its lower mark down to −12.4 eV, and can pull its centre too, which comes out at −4.27 eV, so neither is given as a value.", "Part of Np 6d lies far down, among the s bands, which pull its lower mark down to −13.0 eV, and can pull its centre too, which comes out at −4.99 eV, so neither is given as a value.", "The remaining notes are on the crystal's structure and ground state.", "The ground state's band edges weren't searched for again with spin–orbit coupling, so its gap with that may be too wide."]}, "run_times": {"this_property": ["Our DFT code, r²SCAN+rVV10 single point with density of states (32 atoms, 48 k-points, 320-point k-mesh for the density of states, spin-polarised): 7.2 min on 16 vCPUs (Intel Xeon)."]}}